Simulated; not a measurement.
{"formula": "Li2BiMnS4", "space_group": "P2/m", "property": "band gap", "method": {"name": "HSE06, without phonons or spin–orbit coupling", "program": "dft", "known_error": "In our tests HSE06 left no gap in two magnets that are measured to have one of about 1 eV or more."}, "notes": ["The calculation keeps the crystal's symmetry, so it could miss a gap that needs orbitals or charges to order, or atoms to pair.", "The remaining notes are on the crystal's structure and ground state.", "Without a U, r²SCAN can turn an insulating sulfide or selenide with moments into a metal, as r²SCAN did GaV₄S₈ in our tests, though most such metals had no gap in HSE06 either.", "r²SCAN can give a metal moments that are too large, or that the real one lacks, and can choose the wrong order."], "values": {"band_gap_eV": 0.0}, "structure": {"cell": {"a": 6.512, "b": 3.772, "c": 6.581, "beta": 109.67}, "sites": [["Li", "1a", 0, 0, 0], ["Li", "1f", 0, 0.5, 0.5], ["Bi", "1e", 0.5, 0.5, 0], ["Mn", "1g", 0.5, 0, 0.5], ["S", "2m", 0.2533, 0, 0.7133], ["S", "2n", 0.2578, 0.5, 0.2713]], "relaxed_in": "r²SCAN", "starting_structure": "a calculated one from the Alexandria database"}, "ground_state": {"method": "r²SCAN", "program": "dft", "energy_above_hull_meV_per_atom": 73, "band_gap_eV": 0.0, "band_gap_with_spin_orbit_eV": 0.0, "magnetic_order": "ferromagnetic"}, "notes_on_the_results": {"notes": ["It isn't counted as a half-metal in HSE06: the minority spin has a gap of 2.45 eV, but the Fermi level lies at or beyond its lower edge."]}, "run_times": {"this_property": ["HSE06 single point with band energies, 2 runs (8 atoms, 96 k-points, bands at 9 k-points, spin-polarised): 53 to 58 s each on 16 vCPUs (Intel Xeon).", "PBEsol+U single point, 2 runs (8 atoms, 16 k-points, spin-polarised): 8 to 9 s each on 4 vCPUs (Intel Xeon).", "PBEsol+U search for the lowest filling of the orbitals (8 atoms, 16 k-points, spin-polarised, light settings): 7 s on 4 vCPUs (Intel Xeon).", "Together these used 31 vCPU-minutes."]}}